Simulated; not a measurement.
{"formula": "Cs3KAu6S5", "space_group": "P31m", "property": "orbital make-up of the electronic states", "method": {"name": "r²SCAN+rVV10, with Löwdin's projections of the states", "program": "our DFT code", "known_error": "In our tests on 61 crystals, our DFT code and VASP agreed within 0.05 eV on a centre and 1 point on a share nine times in ten, but another choice of orbitals often changes a share by 10 to 60% of itself, and typically moves a centre by 0.1 eV, or by 0.3 for an early metal's d and 0.7 for a metal's p."}, "notes": ["Our DFT code projects the states on free atoms' orbitals, made orthogonal by Löwdin's method, and our own script averages over energy, so counts and shares are approximate.", "A shell's centre is the mean energy of the middle 80% of its filled states, over all its element's atoms, and its marks are the means around their 10% and 90% points. Its count includes its share of the bonds, so a formally empty shell has one too.", "Energies are from the valence-band top, and states are counted down to −12 eV, or −17 for Cs 5p, K 3p and S 3p. A shell may have gaps between its marks, so its centre is a mean and needn't be a level. Weight in a distant band can pull a mark far out, and the centre too.", "The shares of the highest filled and the lowest empty state are means over any states that are degenerate with them. Those within 0.3 eV can differ, since a flatter band nearby can outweigh that state.", "The empty d shell of Cs isn't projected on, so the other atoms' shares take in part of that weight.", "These states are calculated without spin–orbit coupling, which would split Au 5d and Cs 5p.", "The remaining notes are on the crystal's structure and ground state.", "The gap in r²SCAN+rVV10 is typically 20 to 30% too narrow, by our tests."], "caution": "Some of these results are doubtful; see the notes after them.", "structure": {"cell": {"a": 10.306, "c": 4.987}, "sites": [["Cs", "3c", 0.4029, 0, 0], ["K", "1a", 0, 0, 0.2819], ["Au", "6d", 0.1698, 0.7239, 0.5199], ["S", "2b", "1/3", "2/3", 0.3017], ["S", "3c", 0.7711, 0, 0.7374]], "relaxed_in": "r²SCAN+rVV10", "starting_structure": "a calculated one, made by putting other elements into a structure from the Materials Project or the Crystallography Open Database and relaxing it with the learned potential PET-OMat"}, "values": {"filled_shells": {"Cs 5p": {"electrons_per_atom": 6.0, "centre_eV": -8.2, "lower_mark_eV": -8.4, "upper_mark_eV": -7.6}, "K 3p": {"electrons_per_atom": 6.0, "centre_eV": -13.42, "lower_mark_eV": -13.5, "upper_mark_eV": -13.3}, "Au 5d": {"electrons_per_atom": 9.6, "centre_eV": -3.16, "lower_mark_eV": -4.9, "upper_mark_eV": -1.7}, "S 3p": {"electrons_per_atom": 4.8, "centre_eV": -2.6, "lower_mark_eV": -5.8, "upper_mark_eV": -0.3}}, "shares_within_0.3_eV_of_the_valence_band_top_percent": {"S 3p": 70, "Au 5d": 23, "the rest": 7}, "shares_within_0.3_eV_of_the_conduction_band_bottom_percent": {"S 3p": 4, "Au 5d": 1, "the rest": 94}, "shares_of_the_highest_filled_state_percent": {"S 3p": 73, "Au 5d": 23, "the rest": 4}, "shares_of_the_lowest_empty_state_percent": {"S 3p": 5, "Au 5d": 1, "the rest": 94}}, "ground_state": {"method": "r²SCAN+rVV10", "program": "our DFT code", "energy_above_hull_meV_per_atom": 15, "magnetic_order": "none"}, "notes_on_the_results": {"notes": ["The highest energy at which Cs 5p holds most of the states is −8.06 eV, and the next band begins 1.85 eV above that. The highest energy at which K 3p holds most of the states is −13.31 eV, and the next band begins 0.70 eV above that.", "The rest of the states lies in shells that aren't named, such as most elements' outer s, or in no orbital, as between the atoms. At the conduction-band bottom it is so large that the named shells are a poor description. Most metals' empty p shells aren't projected on, so their neighbours' counts and shares take in part of that weight.", "The remaining notes are on the crystal's structure and ground state.", "The crystal's relaxation moved far from the starting structure."]}, "run_times": {"this_property": ["Our DFT code, r²SCAN+rVV10 single point with density of states (15 atoms, 45 k-points, 539-point k-mesh for the density of states): 60 s on 16 vCPUs (Intel Xeon)."]}}